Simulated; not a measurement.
{"formula": "NbV2WMo5", "space_group": "Cmc2_1", "property": "plasma frequency and Fermi velocity", "method": {"name": "r²SCAN", "program": "The DFT code and BoltzTraP2 26.3.1", "known_error": "In our tests on 28 metals, its plasma frequencies missed the measured ones by 13% in the median and were mostly too high, most of all in the magnets Fe and FeSn, at 1.7 and 2.6 times the measured."}, "notes": ["BoltzTraP2 interpolated the bands from 14119 irreducible k-points. The sums over the Fermi surface are at 300 K, without spin–orbit coupling. The plasma frequency is Drude's, unscreened. All electrons are taken to have one mean free path λ, which isn't calculated. Correlations that make electrons heavier are left out."], "values": {"plasma_frequency_eV": 6.22, "rms_fermi_velocity_1e5_m_per_s": 6.81, "resistivity_times_mean_free_path_1e-16_ohm_m2": 9.3, "lowest_plasma_frequency_eV": 5.84, "highest_plasma_frequency_eV": 6.8, "resistivity_times_mean_free_path_along_best_axis_1e-16_ohm_m2": 7.92, "resistivity_times_mean_free_path_along_worst_axis_1e-16_ohm_m2": 10.3}, "structure": {"cell": {"a": 3.129, "b": 13.296, "c": 13.275}, "sites": [["Nb", "4a", 0, 0.0817, 0], ["V", "4a", 0, 0.4143, 0.0011], ["V", "4a", 0, 0.417, 0.3326], ["W", "4a", 0, 0.2472, 0.5007], ["Mo", "4a", 0, 0.0822, 0.3351], ["Mo", "4a", 0, 0.0838, 0.6688], ["Mo", "4a", 0, 0.25, 0.8348], ["Mo", "4a", 0, 0.2515, 0.1685], ["Mo", "4a", 0, 0.4181, 0.6699]], "relaxed_in": "r²SCAN", "starting_structure": "a calculated one from the Alexandria database"}, "ground_state": {"method": "r²SCAN", "program": "dft", "energy_above_hull_meV_per_atom": 44, "magnetic_order": "none"}, "notes_on_the_results": {"notes": ["The plasma frequency is 6.80 eV along a, 5.97 along c and 5.84 along b, with a root mean square of 6.22. On their own k-mesh, these sums have 0.49 states per eV and atom at the Fermi level.", "The resistivity times λ is 7.92 × 10⁻¹⁶ Ω m² along a, 10.1 along c and 10.3 along b, with a harmonic mean of 9.30."]}, "run_times": {"this_property": ["r²SCAN single point with band energies, 44 runs (18 atoms, 225 k-points): from 55 s (bands at 147 k-points) to 6.0 min (bands at 743 k-points) on 16 vCPUs, summing to 98 min.", "BoltzTraP2, band interpolation and Boltzmann transport, 5 runs (18 atoms): from 8 s (15 bands, 68 irreducible k-points) to 45 s (16 bands, 2,494 irreducible k-points) on 4 vCPUs (AMD EPYC), summing to 81 s.", "BoltzTraP2, band interpolation and Boltzmann transport, 2 runs (18 atoms, 16 bands): 2.2 min (6,782 irreducible k-points) and 13 min (14,119 irreducible k-points) on 32 vCPUs.", "Together these used 34 vCPU-hours."]}}